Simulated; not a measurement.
{"material": "amorphous Si₆₈H₁₃N₁₂B₇ at 2.071 g/cm³", "family": "covalent amorphous films", "design": {"base": "Si", "second": "H", "second_percent": 13, "third": "B", "third_percent": 7, "fourth": "N", "fourth_percent": 12, "packing": 87}, "nominal_atomic_percent": {"B": 7.0, "H": 13.0, "N": 12.0, "Si": 68.0}, "method": "Learned potentials (NEPs) cooled 6 melts of about 111 atoms (starting temperature 2800 to 3100 K) at 6.1 to 100 K/ps, at the design's density. Of several coolings of each, the amorphous one of lowest energy was annealed by the learned potential PET-MAD. The amorphous ones were 6 from NEP89. r²SCAN+rVV10 then relaxed each glass's atoms at 0 K. Springs hindered gas molecules from forming while it was hot, and where there is Si they also hinder any O from bonding to C or H. The density is an input. So fast a quench leaves far more dangling bonds than a real film has, and the composition may really crystallise or unmix. VASP then calculated the cells in r²SCAN+rVV10 at one k-point, without spin. A cell counts as relaxed if no force is over 0.15 eV/Å. A learned potential proposes how the ions follow a strain or a field, and directions in which it slides are pinned. That can leave one cell's modulus a fifth too high. The moduli are Voigt's averages, an upper bound. Neighbours are counted within 0.4 Å of the sum of their covalent radii but not across four-membered rings, and their means are over the atoms other than hydrogen. The mean bond length averages each kind of bond's median, and leaves out bonds to hydrogen. The formation energy is from the elements' crystals and molecules, whose runs had their own cutoff and k-meshes, with no correction. The electrons' responses are plain r²SCAN's. ε∞ and the Born charges are from our DFT code, by perturbation theory on a 6×6×6 mesh, and the ions' part of κ from its r²SCAN+rVV10 forces at one k-point, all with the cells as VASP had relaxed them. VASP's spectrum, of independent electrons on a 2×2×2 mesh, serves only to test each cell's gap and ε∞. No index is given.", "check_against_measurements": {"summary": "Against measurements on deposited films, at their measured densities, this method's mean error, and its root-mean-square error in a change, were: Young's modulus 15% high and 31% (9 cases, and 4 with no value); index 31% high and 76% (10 cases, and 7 with no value); dielectric constant κ 4% low and 23% (13 cases, and 1 with no value). Over amorphous materials of all sorts, they were 1% high and 2% for 50 bond lengths, and 1% high and 13% for 53 coordination numbers. The index did no better than predicting no change. No formation energy or thermal conductivity was compared. Those cases had ε∞, the Born charges and the forces from VASP, so κ with our DFT code's hasn't been compared with measurements.", "properties": {"Young's modulus": {"bar": "missed, with an error in a change of 31%, against a bar of 22% and 143% for predicting no change", "least_change_taken_as_resolved": "37%"}, "dielectric constant κ": {"bar": "missed, with an error in a change of 23%, against a bar of 15% and 40% for predicting no change", "least_change_taken_as_resolved": "27%"}, "mean bond length": {"bar": "missed, with an error in a change of 2.7% among films, against a bar of 2% and 22% for predicting no change", "least_change_taken_as_resolved": "4%"}, "mean coordination number": {"bar": "missed, with an error in a change of 13% (15% among films), against a bar of 10% and 69% for predicting no change", "least_change_taken_as_resolved": "17%"}}, "failed": {"refractive index": "an error in a change of 76%, against a bar of 3.5% and 18% for predicting no change"}}, "density_g_per_cm3": {"mean": 2.071, "standard_error": 0.0, "cells": 6}, "youngs_modulus_gpa": {"mean": 94.181, "standard_error": 1.973, "cells": 6}, "static_dielectric_constant": {"mean": 14.149, "standard_error": 0.693, "cells": 3}, "mean_coordination": {"mean": 3.787, "standard_error": 0.014, "cells": 6}, "mean_bond_length_angstrom": {"mean": 2.202, "standard_error": 0.004, "cells": 6}, "formation_energy_ev_per_atom": {"mean": 0.038, "standard_error": 0.014, "cells": 6}, "pressure_gpa": {"mean": -2.553, "standard_error": 0.368, "cells": 6}, "reuss_lower_bound_on_youngs_modulus_gpa": 91.175, "neighbours": {"B": {"B": {"number": 0.255, "median_distance_angstrom": 1.63}, "H": {"number": 0.596, "median_distance_angstrom": 1.208}, "N": {"number": 0.936, "median_distance_angstrom": 1.451}, "Si": {"number": 1.723, "median_distance_angstrom": 2.052}}, "H": {"B": {"number": 0.322, "median_distance_angstrom": 1.208}, "N": {"number": 0.034, "median_distance_angstrom": 1.018}, "Si": {"number": 0.678, "median_distance_angstrom": 1.494}}, "N": {"B": {"number": 0.55, "median_distance_angstrom": 1.451}, "H": {"number": 0.038, "median_distance_angstrom": 1.018}, "Si": {"number": 2.388, "median_distance_angstrom": 1.764}}, "Si": {"B": {"number": 0.178, "median_distance_angstrom": 2.052}, "H": {"number": 0.13, "median_distance_angstrom": 1.494}, "N": {"number": 0.421, "median_distance_angstrom": 1.764}, "Si": {"number": 3.229, "median_distance_angstrom": 2.382}}}, "notes_on_the_results": {"remarks": ["Cell 4 gave no response to a field. Its gap in r²SCAN is under 0.25 eV on the spectrum's mesh. Defect levels often inflate such a cell's ε∞, so it has no ε∞ or κ.", "HSE06's highest filled and lowest empty levels at Γ, which may be a defect's, lie 0.91, 0.86, 0.94, 0.43 eV apart in the cells. It puts the six levels on each side of the gap 0.41 eV further apart, on average, than r²SCAN does."]}, "run_times": ["melt and quenches on learned NEPs in LAMMPS, and an anneal on PET-MAD-S 1.6, 6 runs (108 to 112 atoms): 5,377 to 7,640 s each on 4 vCPUs (AMD EPYC).", "r²SCAN response to a field in our DFT code, 3 runs (108 to 112 atoms): 123 to 154 s each on one H100.", "r²SCAN+rVV10 force constants in our DFT code, along moves proposed by the learned potential PET-MAD-S 1.6, 3 runs (108 to 112 atoms): 241 to 280 s each on 8 vCPUs (AMD EPYC, Intel Xeon)."]}